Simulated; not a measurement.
{"formula": "Ag2GaSbTe4", "space_group": "Fmm2", "property": "surface energy and work function", "of": {"face": "(1 1 2)", "terminations": ["2 Te, with GaTe at 0.10 Å beneath it as cut", "Te, with Sb at 1.65 Å beneath it as cut"]}, "method": {"name": "r²SCAN+rVV10 on a slab", "program": "dft", "known_error": "In our r²SCAN tests, work functions were 0.2 eV too low on average and up to 0.7 (37 faces of 16 crystals), and five elements' mean surface energies within 21% of measurement; compounds' are untested."}, "notes": ["The surface stress is rough: in our test on one face of a metal, it went from 0.8 to 1.9 N/m with the mesh and the thickness.", "The cut parts a slightly buckled plane of atoms, and a face that ends in the whole plane can have very different values.", "The cut breaks 5.2 Ag–Te (2.78 to 2.80 Å), 2.6 Sb–Te (2.89 to 2.97 Å) and 0.9 Ga–Te (2.67 Å) bonds per nm², for the two new faces together.", "The slab's two sides differ, so its energy and stress are their means, and any pair of numbers is in the order of the terminations.", "The slab is bare and stoichiometric. A learned potential (PET-OMat) chose its cut and starting positions, from which r²SCAN+rVV10 relaxed it, with its middle held. A reconstruction may have been missed, and no other thickness was tried.", "The values leave out spin–orbit coupling.", "The remaining notes are on the crystal's structure and ground state.", "r²SCAN+rVV10 puts Cu's and Ag's filled d levels too high, so such a compound's gap is typically 0.6 to 1.1 eV too narrow, and can close."], "caution": "Some of these results are doubtful; see the notes after them.", "values": {"mean_surface_energy_J_per_m2": 0.38, "work_function_eV": [4.62, 5.09], "mean_tensile_surface_stress_averaged_over_directions_N_per_m": 0.4, "outer_atoms_move_out_from_slab_middle_A": [{"Te": {"least": -0.23, "greatest": 0.07}}, {"Te": -0.86}]}, "structure": {"cell": {"a": 8.51, "b": 10.131, "c": 11.717}, "sites": [["Ag", "8b", 0.25, 0.25, 0], ["Ga", "4a", 0, 0, 0.2384], ["Sb", "4a", 0, 0, 0.7705], ["Te", "8c", 0, 0.221, 0.3489], ["Te", "8d", 0.2521, 0, 0.1025]], "relaxed_in": "r²SCAN+rVV10", "starting_structure": "a calculated one from the Alexandria database", "slab": {"atoms": 40, "thickness_A": 10.9, "surface_cell": {"a": 6.62, "b": 17.67, "gamma": 82.6}}}, "ground_state": {"method": "r²SCAN+rVV10", "program": "dft", "energy_above_hull_meV_per_atom": 99, "magnetic_order": "none"}, "notes_on_the_results": {"notes": ["Relaxing forms new Ag–Te bonds of 2.77 Å in place of severed ones.", "It moves Te atoms by up to 2.5 Å, so the values are of a face that has rearranged, and may no longer end as it was cut.", "The atoms of so soft a crystal can stay where the learned potential left them, with forces under the limit, so the outer atoms' moves are unsure.", "Another cut of this face gives 0.28 J/m², as the mean of its two sides."]}, "run_times": {"this_property": ["The learned potential PET-OMat, first guess at the structure, which DFT may not use (8 atoms): 8 s on 4 vCPUs (Intel Xeon).", "The learned potential PET-OMat, screening and relaxations of candidate slabs, 3 runs (at most 112 atoms): from 62 s (1 face) to 3.8 min (13 faces) on 16 vCPUs, summing to 7.0 min.", "r²SCAN+rVV10 relaxation in a fixed cell, 5 runs (cell with vacuum): from 68 s (24 atoms, 30 k-points, 10 steps) to 7.0 min (48 atoms, 18 k-points, 11 steps) on 16 vCPUs, summing to 16 min.", "r²SCAN+rVV10 single point, 9 runs: from 39 s (8 atoms, 972 k-points) to 4.1 min (40 atoms, 36 k-points, cell with vacuum) on 16 vCPUs, summing to 21 min.", "r²SCAN+rVV10 single point with band energies, 2 runs (cell with vacuum): 2.5 min (40 atoms, 36 k-points, bands at 17 k-points) and 2.8 min (24 atoms, 81 k-points, bands at 20 k-points) on 16 vCPUs.", "Together these used 13 vCPU-hours.", "These runs were for 5 cuts of its faces together."]}}